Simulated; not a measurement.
{"formula": "AgSbSe2", "space_group": "I4_1/amd", "property": "Mössbauer parameters", "of": {"nucleus": "121Sb"}, "method": {"name": "r²SCAN", "program": "dft", "known_error": "These runs use's own PAW data, which differ from the ground state's."}, "notes": ["The parameters are for atoms at rest. Velocities are for the γ ray of 37.13 keV. The coupling is eQVzz, for the ground level's tabulated quadrupole moment Q of −543 mb (Stone, IAEA, INDC(NDS)-0833, 2021).", "Spin–orbit coupling is left out, which can move the gradients at and beside Sb. In our tests it moved some heavy elements' by next to nothing, and Bi's in Bi₂Se₃ by over half.", "The remaining notes are on the crystal's structure and ground state.", "r²SCAN puts Cu's and Ag's filled d levels too high, so such a compound's gap is typically 0.6 to 1.1 eV too narrow, and can close."], "caution": "The crystal's structure or ground state is in some doubt; see the notes after the results.", "values": {"sites": {"Sb": {"isomer_shift_mm_per_s": -6.1, "quadrupole_coupling_mm_per_s": -2.21, "Vzz_1e21_V_per_m2": 5.03, "asymmetry": 0, "Vzz_axis": "along c (towards a neighbouring Se)"}}}, "structure": {"origin_choice": 2, "cell": {"a": 5.702, "c": 11.688}, "sites": [["Ag", "4a", 0, 0.75, 0.125], ["Sb", "4b", 0, 0.25, 0.375], ["Se", "8e", 0, 0.25, 0.1291]], "relaxed_in": "r²SCAN", "starting_structure": "a calculated one from the Materials Project"}, "ground_state": {"method": "r²SCAN", "program": "dft", "energy_above_hull_meV_per_atom": 47, "magnetic_order": "none"}, "notes_on_the_results": {"notes": ["By Löwdin's projections in the DFT code, Sb's valence shell holds 1.88 s and 2.53 p electrons, of which the p orbital along the axis of Vzz holds 0.82 electrons, and the two across it 0.85 each on average. These counts move charge from anions to cations, so they compare only between sites with like neighbours, and to about 0.03 electron. In our tests an imbalance of under 0.2 electron followed the gradient poorly. In a few test crystals an s electron was worth about −19 mm/s of shift, and a p electron +1.", "The isomer shift is against InSb, from the density at the nucleus by a straight line that is fitted to the measured shifts of 16 sites. How well it ranks similar crystals hasn't been tested.", "The remaining notes are on the crystal's structure and ground state.", "The crystal lies 47 meV per atom above another structure of this formula, one built by analogy in space group C2/c."]}, "run_times": {"this_property": ["r²SCAN single point with electric field gradients (8 atoms, 2,025 k-points): 83 s on 4 vCPUs (Intel Xeon).", "r²SCAN single point with electric field gradients on a coarser k-mesh as a check (8 atoms, 972 k-points): 32 s on 4 vCPUs (Intel Xeon).", "r²SCAN single point (8 atoms, 200 k-points): 11 s on 4 vCPUs (AMD EPYC).", "Together these used 8.4 vCPU-minutes."]}}